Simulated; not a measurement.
{"formula": "NaNi(CO3)(SO4)", "space_group": "P2_1", "property": "effective masses", "method": {"name": "r²SCAN+U without spin–orbit coupling or phonons, as the bare bands' conductivity masses, averaged over each edge's carriers at 300 K", "program": "The DFT code and BoltzTraP2 26.3.1"}, "notes": ["A carrier's mass is the harmonic mean over directions.", "The distance to the next band is the least at one k-point, among the states within 0.1 eV of the edge.", "The masses are averaged over magnetic domains.", "The moments are held in their order, which a real crystal may have lost at 300 K. Another order, even of nearly the same energy, can halve or double a heavy mass.", "Values are capped at 50 mₑ. A heavier mass is only rough, and the interpolation's noise can make it far too light.", "These masses can depend strongly on the U, and with the same U two codes differed by a quarter in one of our tests. Real carriers in such a crystal may hop as small polarons, which are left out.", "The remaining notes are on the crystal's structure and ground state.", "In our tests on oxides of divalent Mn or Ni, the gap in r²SCAN with a U was mostly too narrow, by up to 1.8 eV.", "r²SCAN+U can choose the wrong magnetic order, or give one to a crystal that really has none."], "caution": "Some of these results are doubtful; see the notes after them.", "structure": {"cell": {"a": 5.003, "b": 6.47, "c": 9.028, "beta": 88.92}, "sites": [["Na", "2a", 0.2152, 0, 0.2667], ["Ni", "2a", 0.2285, 0.2048, 0.8518], ["C", "2a", 0.3259, 0.2036, 0.5913], ["S", "2a", 0.2882, 0.7115, 0.9263], ["O", "2a", 0.0877, 0.2139, 0.6501], ["O", "2a", 0.1462, 0.7188, 0.0714], ["O", "2a", 0.2122, 0.5269, 0.8405], ["O", "2a", 0.2268, 0.8913, 0.8355], ["O", "2a", 0.3743, 0.1862, 0.4581], ["O", "2a", 0.4183, 0.1989, 0.0441], ["O", "2a", 0.5051, 0.2117, 0.6932]], "relaxed_in": "r²SCAN+U (U = 2.4 eV on Ni)", "starting_structure": "a calculated one from the Materials Project"}, "values": {"electron_mass_mₑ": 29, "electron_masses_by_direction_mₑ": {"normal to the bc plane": 12, "along c": "over 50", "along b": "over 50"}, "electron_density_of_states_mass_mₑ": 13, "effective_density_of_conduction_states_at_300_K_per_cm3": 1.2e+21, "distance_to_the_next_conduction_band_of_its_spin_eV": 0.01, "hole_mass_mₑ": 3.3, "hole_masses_by_direction_mₑ": {"along b": 1.2, "along a": 17, "along c": "over 50"}, "hole_density_of_states_mass_mₑ": 7.7, "effective_density_of_valence_states_at_300_K_per_cm3": 5.3e+20, "distance_to_the_next_valence_band_of_its_spin_eV": 0.02}, "ground_state": {"method": "r²SCAN+U", "program": "dft", "energy_above_hull_meV_per_atom": 89, "magnetic_order": "antiferromagnetic"}, "notes_on_the_results": {"notes": ["Electrons: 11.7 mₑ normal to the bc plane, 57 along c and 29000 along b, with a harmonic mean of 29.1. Their density-of-states mass, with all bands and valleys, is 13.5 mₑ. At the edge's own wavevector, the next band of its spin lies 0.04 eV higher. Among the states within 0.1 eV of the edge, that vertical distance falls to about 0.01 eV.", "Holes: 1.18 mₑ along b, 16.9 along a and 270 along c, with a harmonic mean of 3.30. Their density-of-states mass, with all bands and valleys, is 7.65 mₑ. At the edge's own wavevector, the next band of its spin lies 0.08 eV lower. Among the states within 0.1 eV of the edge, that vertical distance falls to about 0.02 eV.", "The gap of these bands, 1.08 eV, is well under HSE06's, 2.20, but HSE06 can overstate the gaps of such compounds, so either may be the nearer.", "The magnetic cell is twice as large as the crystal's primitive cell. That folds the bands, so the next band can be the same one, brought from another wavevector.", "The remaining notes are on the crystal's structure and ground state.", "The crystal's relaxation moved far from the starting structure."], "on_the_method": {"known_error": "We have no test on magnets or on bands as narrow as its electrons' and holes', whose masses depend strongly on the functional and the U, and whose real carriers often hop as small polarons."}}, "run_times": {"this_property": ["r²SCAN+U single point with band energies, 8 runs (44 atoms, 64 k-points, spin-polarised): from 2.0 min (bands at 1 k-point) to 10 min (bands at 299 k-points) on 16 vCPUs (Intel Xeon), summing to 50 min.", "BoltzTraP2, band interpolation and Boltzmann transport (44 atoms, 24 bands, 572 irreducible k-points): 8 s on 4 vCPUs (AMD EPYC).", "Together these used 13 vCPU-hours."]}}